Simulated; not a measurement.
{"formula": "C8H9NO9Zn", "space_group": "P-1", "property": "orbital make-up of the electronic states", "method": {"name": "r²SCAN+rVV10, with Löwdin's projections of the states", "program": "our DFT code", "known_error": "In our tests on 61 crystals, our DFT code and VASP agreed within 0.05 eV on a centre and 1 point on a share nine times in ten, but another choice of orbitals often changes a share by 10 to 60% of itself, and typically moves a centre by 0.1 eV, or by 0.3 for an early metal's d and 0.7 for a metal's p."}, "notes": ["Our DFT code projects the states on free atoms' orbitals, made orthogonal by Löwdin's method, and our own script averages over energy, so counts and shares are approximate.", "A shell's centre is the mean energy of the middle 80% of its filled states, over all its element's atoms, and its marks are the means around their 10% and 90% points. Its count includes its share of the bonds, so a formally empty shell has one too.", "What a shell has below the lowest energy that is counted, as in the 2s bands of N, O and F, is left out, so its count can be short.", "In our tests against measurement (in arXiv:1505.05245 and arXiv:2007.11150), r²SCAN put the d states of Zn and Cd 1.6 to 3.2 eV too high.", "Energies are from the valence-band top, and states are counted down to −12 eV, or −17 for Zn 3d. A shell may have gaps between its marks, so its centre is a mean and needn't be a level. Weight in a distant band can pull a mark far out, and the centre too.", "The shares of the highest filled and the lowest empty state are means over any states that are degenerate with them. Those within 0.3 eV can differ, since a flatter band nearby can outweigh that state.", "The rest of the states lies in shells that aren't named, such as most elements' outer s, or in no orbital, as between the atoms. Most metals' empty p shells aren't projected on, so their neighbours' counts and shares take in part of that weight.", "The remaining notes are on the crystal's structure and ground state.", "The gap in r²SCAN+rVV10 is typically 20 to 30% too narrow, by our tests."], "values": {"filled_shells": {"N 2p": {"electrons_per_atom": 1.8, "centre_eV": -7.68, "lower_mark_eV": -8.4, "upper_mark_eV": -6.0}, "H 1s": {"electrons_per_atom": 0.5, "centre_eV": -6.28, "lower_mark_eV": -8.7, "upper_mark_eV": -3.2}, "Zn 3d": {"electrons_per_atom": 10.0, "centre_eV": -3.49, "lower_mark_eV": -5.1, "upper_mark_eV": -1.6}, "C 2p": {"electrons_per_atom": 2.5, "centre_eV": -4.63, "lower_mark_eV": -9.2, "upper_mark_eV": -0.7}, "O 2p": {"electrons_per_atom": 4.8, "centre_eV": -3.39, "lower_mark_eV": -7.6, "upper_mark_eV": -0.5}}, "shares_within_0.3_eV_of_the_valence_band_top_percent": {"O 2p": 70, "C 2p": 19, "Zn 3d": 7, "the rest": 3}, "shares_within_0.3_eV_of_the_conduction_band_bottom_percent": {"O 2p": 44, "N 2p": 28, "C 2p": 26, "the rest": 2}, "shares_of_the_highest_filled_state_percent": {"O 2p": 66, "C 2p": 20, "Zn 3d": 10, "the rest": 3}, "shares_of_the_lowest_empty_state_percent": {"O 2p": 44, "N 2p": 27, "C 2p": 26, "the rest": 3}}, "structure": {"cell": {"a": 6.878, "b": 7.21, "c": 10.612, "alpha": 97.47, "beta": 91.79, "gamma": 100.31}, "sites": [["N", "2i", 0.158, 0.139, 0.0931], ["H", "2i", 0.029, 0.4887, 0.3384], ["H", "2i", 0.0942, 0.1369, 0.44], ["H", "2i", 0.135, 0.3389, 0.5263], ["H", "2i", 0.1934, 0.9452, 0.2744], ["H", "2i", 0.1818, 0.513, 0.1004], ["H", "2i", 0.2501, 0.4726, 0.3171], ["H", "2i", 0.2738, 0.005, 0.8679], ["H", "2i", 0.2862, 0.6993, 0.925], ["H", "2i", 0.3509, 0.0999, 0.3542], ["Zn", "2i", 0.2645, 0.7789, 0.4863], ["C", "2i", 0.2239, 0.4448, 0.011], ["C", "2i", 0.2242, 0.2502, 0.993], ["C", "2i", 0.2773, 0.1566, 0.8807], ["C", "2i", 0.2821, 0.547, 0.9125], ["C", "2i", 0.3279, 0.2589, 0.7807], ["C", "2i", 0.3324, 0.4556, 0.797], ["C", "2i", 0.3752, 0.1539, 0.6574], ["C", "2i", 0.3862, 0.5759, 0.693], ["O", "2i", 0.0351, 0.2262, 0.4975], ["O", "2i", 0.055, 0.2035, 0.1732], ["O", "2i", 0.16, 0.5633, 0.3308], ["O", "2i", 0.2055, 0.9809, 0.0917], ["O", "2i", 0.244, 0.9915, 0.3614], ["O", "2i", 0.2475, 0.5754, 0.6107], ["O", "2i", 0.3218, 0.9763, 0.6428], ["O", "2i", 0.4449, 0.3251, 0.2995], ["O", "2i", 0.4646, 0.251, 0.5789]], "relaxed_in": "r²SCAN+rVV10", "starting_structure": "a measured one from the Crystallography Open Database"}, "ground_state": {"method": "r²SCAN+rVV10", "program": "our DFT code", "energy_above_hull_meV_per_atom": 247, "magnetic_order": "none"}, "notes_on_the_results": {"notes": ["The remaining notes are on the crystal's structure and ground state.", "Its volume ends 6% smaller than in the measured structure from which it began. The calculation leaves out thermal and zero-point expansion."]}, "run_times": {"this_property": ["Our DFT code, r²SCAN+rVV10 single point with density of states (56 atoms, 48 k-points, 384-point k-mesh for the density of states): 2.4 min on 16 vCPUs (AMD EPYC)."]}}